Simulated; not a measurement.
{"film": "amorphous Al₃O₃N", "gas": "H₂O", "bond": "Al–N", "reaction": "Al–N + H₂O → Al–OH + H–N", "method": "Plane-wave PAW DFT in VASP 6.6.1, at Γ, in fixed periodic cells with one molecule and no spin. The learned potential PET-MAD, with D3(BJ), proposed paths from each bond's roomiest sides, chose the bonds that DFT repeats, and chose the optimiser's steps. r²SCAN+rVV10 converged every minimum and saddle on its own forces at 400 eV, and relaxed down both sides of each saddle. Vibrations, and the energies that an outcome or a doubt quotes, are also at those settings. The other energies are single points at those structures, at 600 eV and with harder PAW datasets for most non-metals, in r²SCAN+rVV10, r²SCAN, rev-vdW-DF2 and PBE0-D3(BJ), of which the last three may prefer other structures. The top and the products were also tried as a triplet and with opposed spins, in r²SCAN+rVV10.", "cells": "The film is modelled by 6 periodic cells, with no surface, which were chosen from 12 for a low energy and a wide gap. First the learned potential PET-MAD-S 1.6 quenched them from the melt at a median of about 60 K/ps, with springs to keep hot anions from pairing. r²SCAN, in an earlier build of our DFT code, then aged each by keeping whichever of over 100 local disturbances lowered it, and r²SCAN+rVV10 relaxed it to zero stress. This record uses 3 of them, with their atoms relaxed again in VASP.", "atoms_in_a_cell": {"Al": 48, "N": 16, "O": 48}, "check_against_measurements": "These reactions missed our check against the literature, which is thin, and covers only H₂O and H₂ at Si–O, Ge–O, Si–Si and Si–N. With zero-point energies, r²SCAN+rVV10's lowest energies of reaction were 0.5 to 1.6 eV under four measured enthalpies, in silica, a sodium silicate and amorphous silicon, with one sign right. That mean error of 1.1 eV, or 530% of their size, misses both our first mark of 35% and the looser 0.3 eV that replaced it. Looking afterwards, we found each measured value between our lowest and typical ones, so these quickly made cells' most strained bonds are probably weaker than those that such measurements see. Only two of three measured orders were right, as H₂ came out harder to free from silicon than from its nitride. Two barriers met their mark of 25% on average, which says little: H₂'s release from silicon was 36% too high, and SiO₂'s typical barrier for H₂O matched a value that a model only extrapolates from the growth of cracks.", "known_errors": "In 14 such reactions of small molecules, all four functionals put the top too low against CCSD(T), by 0.16 to 0.23 eV on average (12 to 18%). So their agreement doesn't bound the error, and a rate may be 10³ to 10⁴ times too high at 25 °C, though tunnelling would raise the true one. Their energies of reaction were 0.03 to 0.05 eV off (4 to 8%). At 26 bonds in films, none of them a sulphide or selenide, our second DFT code agreed in r²SCAN+rVV10 to about 0.01 eV (1 to 2%). So did a 2×2×2 mesh, but for In₂O₃ and silicon's Si–Si, where it was 0.05 to 0.08 eV higher (3 to 13%). The search can miss the molecule's lowest pose near a bond, which leaves a barrier too low. The rest is by the learned potential. In a cell twice as wide, tops moved by 0.05 eV on average (3%) and products by 0.08 eV (13%), mostly down. The choice of random bonds leaves a typical value unsure by about 0.2 eV (11% of a top, and 27% of an energy of reaction), and a lowest value depends on these cells' few most strained bonds. The search is less sure in a film with a metal. In three of six such cases, twice the effort found a top or products 0.3 to 0.4 eV lower (about half the lowest values' mean size). It moved medians by up to 0.4 eV (45% of their mean size) for H₂O, and by up to 1.9 eV (160%) for HBr in Al₂O₃, so a large molecule's typical values in a dense film mean little.", "definitions": "The molecule H–Y splits across one of the film's bonds M–X, to give M–Y and X–H. Here M is Al, X is N, and Y is the molecule's O. At a metal, Y usually ends among several cations, of which M is only one and needn't be the nearest, so a film's different bonds can give much the same products. Energies over the free gas include the strain of making room in a cell of fixed volume, which a surface would spare, and which can outweigh the bonds' own energies in a dense film or for a large molecule. The molecule reacts alone, inside the film. A second molecule, a surface, a charge or a radical can lower the barrier greatly. Other reactions, as where H goes to an atom that isn't bonded to M, weren't searched, and may be easier or end lower. These products too may lie lower once they have moved further apart. The top is the path's highest saddle, and the barrier counts from the lowest minimum found before it, which is usually the intact molecule near the bond or bound to M. Its way through the film to that minimum isn't included, and may be the slower step. The potential also proposed other forms of the molecule and of the products near the path's two ends, and the ways between those and the path weren't followed. The energy of reaction is that of the products' lowest form found. Where the film relaxed lower once the gas was taken away, energies count from that. Rates are for one bond, by harmonic transition-state theory, with no tunnelling or back reaction. Only the molecule, M, X and X's own H vibrate, none more softly than 60 cm⁻¹. A prefactor goes with the barrier as given, and so holds the zero-point term. The rate at 1 bar is the rate once there times the chance that a molecule is there, in equilibrium with an ideal gas, and free energies have each gas at 1 bar. The film needn't last at these temperatures.", "search": "The cells have 192 such bonds. The potential searched 24 at random, and 24 more whose tops or products were their cell's lowest in a quicker look at the rest. At the random ones it found other bonds reacting too or instead at 9, the molecule falling apart once it was put there at 5, a saddle at 5, the molecule splitting at another bond first at 3, products that didn't last at 1 and no path at 1. Those counts aren't DFT's.", "summary_eV": {"the lowest top over the free gas": {"r²SCAN+rVV10": 0.28, "r²SCAN": 0.54, "rev-vdW-DF2": 0.45, "PBE0-D3(BJ)": 0.36, "note": "Of the 6 bonds studied, the molecule splits at another bond first at 1 and falls apart with no barrier once it's put there at 1. The lowest start with no barrier lies about 1.5 eV over the free gas, in r²SCAN+rVV10."}, "the barrier at the bond with the lowest top": {"r²SCAN+rVV10": 0.47, "r²SCAN": 0.47, "rev-vdW-DF2": 0.48, "PBE0-D3(BJ)": 0.5, "note": "Of the 6 bonds studied, the molecule splits at another bond first at 1 and falls apart with no barrier once it's put there at 1."}, "the lowest energy of reaction": {"r²SCAN+rVV10": -1.28, "r²SCAN": -1.02, "rev-vdW-DF2": -0.99, "PBE0-D3(BJ)": -1.19, "note": "M and X stay bonded."}, "a typical top over the free gas": {"r²SCAN+rVV10": 1.66, "r²SCAN": 1.91, "rev-vdW-DF2": 1.9, "PBE0-D3(BJ)": 1.66, "note": "It's over 2 bonds. The potential found a path of this reaction's own at only 10 of 24 random bonds. Of the 3 typical bonds studied, the molecule falls apart with no barrier once it's put there at 1. M and X stay bonded at 2 of them. A doubt at one of them: The path's own end is only 0.05 eV under its top, so the way on to the products' lowest form may pass higher."}, "a typical barrier": {"note": "None is given at a metal, where it would mostly measure dragging a bound molecule from another cation to a crowded bond."}, "a typical energy of reaction": {"r²SCAN+rVV10": 0.36, "r²SCAN": 0.61, "rev-vdW-DF2": 0.57, "PBE0-D3(BJ)": 0.38, "note": "It's over 3 bonds. The potential found a path of this reaction's own at only 10 of 24 random bonds. M and X stay bonded at 3 of them."}}, "methods_agree_on": {"the sign of the lowest energy of reaction": true, "the sign of a typical energy of reaction": true, "the order of the bonds' tops": true, "the order of their energies of reaction": true}, "bonds": [{"cell": 1, "atoms_M_and_X": [18, 64], "chosen_for": "a low top", "outcome": "The path has one saddle.", "over_the_free_gas_and_the_bare_film_eV": {"before the top": {"r²SCAN+rVV10": -0.19, "r²SCAN": 0.08, "rev-vdW-DF2": -0.04, "PBE0-D3(BJ)": -0.14}, "top": {"r²SCAN+rVV10": 0.28, "r²SCAN": 0.54, "rev-vdW-DF2": 0.45, "PBE0-D3(BJ)": 0.36}, "products": {"r²SCAN+rVV10": -0.35, "r²SCAN": -0.1, "rev-vdW-DF2": -0.14, "PBE0-D3(BJ)": -0.31}}, "barrier_eV": {"r²SCAN+rVV10": 0.47, "r²SCAN": 0.47, "rev-vdW-DF2": 0.48, "PBE0-D3(BJ)": 0.5}, "r²SCAN+rVV10": {"zero-point_energies_to_add_eV": {"before the top": 0.13, "top": 0.0, "products": 0.14}, "top's_imaginary_wavenumber_with_the_rest_of_the_film_held_per_cm": 780, "bare_film": {"M's_neighbours_Å": "O 1.77, O 1.81, N 1.86, N 1.87", "X's_neighbours_Å": "Al 1.83, Al 1.87, Al 1.87, Al 1.94", "angles_at_X_from_M_degrees": [82, 110, 156], "distances_Å": {"M–X": 1.87}, "Bader_charges": {"M": 2.45, "X": -2.39}, "gap_at_Γ_eV": {"r²SCAN+rVV10": 3.63, "PBE0-D3(BJ)": 5.35}}, "before the top": {"distances_Å": {"M–X": 1.94, "M–Y": 1.99, "Y–H": 0.99, "X–H": 2.52}, "Bader_charges": {"M": 2.48, "X": -2.38, "Y": -1.4, "H": 0.66}, "Y's_neighbours_Å": "H 0.99, H 0.99, Al 1.99", "other_bonds_changed": {"made": {"Al–O": 1}, "parted": {"Al–O": 1}}, "gap_at_Γ_eV": {"r²SCAN+rVV10": 3.9, "PBE0-D3(BJ)": 5.61}}, "top": {"distances_Å": {"M–X": 2.13, "M–Y": 1.93, "Y–H": 1.17, "X–H": 1.35}, "Bader_charges": {"M": 2.48, "X": -2.29, "Y": -1.39, "H": 0.57}, "gap_at_Γ_eV": {"r²SCAN+rVV10": 3.76, "PBE0-D3(BJ)": 5.48}}, "products": {"distances_Å": {"M–X": 2.51, "M–Y": 1.86, "Y–H": 2.04, "X–H": 1.02}, "Bader_charges": {"M": 2.46, "X": -2.07, "Y": -1.48, "H": 0.44}, "Y's_neighbours_Å": "H 0.97, Al 1.86, Al 1.96", "other_bonds_changed": {"made": {"Al–O(Y)": 1}}, "gap_at_Γ_eV": {"r²SCAN+rVV10": 3.73, "PBE0-D3(BJ)": 5.44}}, "atoms_about_M_at_the_top_Å": "Al(M) 0.00 0.00 0.00; O 1.76 -0.08 0.32; O 0.22 -1.13 -1.40; N -0.56 1.60 -0.76; O(Y) -0.45 -1.62 0.95; H(H) -0.86 -0.74 1.60; N(X) -0.84 0.58 1.87; Al -0.93 2.20 0.97; H 0.20 -2.10 1.50; Al 1.92 -1.46 -0.97; Al -1.23 -2.08 -1.58; O -2.64 -1.63 -0.62; Al 0.51 0.78 3.09; O 0.70 -0.89 3.65; N 0.05 3.41 1.91; Al -2.18 0.69 3.27; O -2.08 -2.49 2.94; O -3.60 -0.19 2.63; O 0.28 -3.41 2.92; Al -0.67 -2.11 4.06; O -0.33 1.87 4.22; Al -1.36 -4.01 2.38", "rates": {"25 °C": {"log10_prefactor_per_s": 14.9, "log10_rate_once_there_per_s": 7.0, "log10_rate_at_1_bar_per_s": 0.3, "its_range_over_the_methods": [-4.1, 0.3], "free_energy_of_reaction_eV": 0.25}, "400 °C": {"log10_prefactor_per_s": 13.9, "log10_rate_once_there_per_s": 10.4, "log10_rate_at_1_bar_per_s": 2.6, "its_range_over_the_methods": [0.7, 2.6], "free_energy_of_reaction_eV": 0.9}, "900 °C": {"log10_prefactor_per_s": 13.6, "log10_rate_once_there_per_s": 11.6, "log10_rate_at_1_bar_per_s": 3.6, "its_range_over_the_methods": [2.5, 3.6], "free_energy_of_reaction_eV": 1.73}}}}, {"cell": 2, "atoms_M_and_X": [3, 53], "chosen_for": "low products", "outcome": "By the potential, the molecule splits at another bond first, so only these products are given, as DFT relaxed them from the potential's. M and X stay bonded in the products.", "over_the_free_gas_and_the_bare_film_eV": {"products": {"r²SCAN+rVV10": -1.28, "r²SCAN": -1.02, "rev-vdW-DF2": -0.99, "PBE0-D3(BJ)": -1.19}}, "r²SCAN+rVV10": {"zero-point_energies_to_add_eV": {"products": 0.12}, "bare_film": {"M's_neighbours_Å": "O 1.78, O 1.83, N 1.88, O 1.93, O 1.98", "X's_neighbours_Å": "Al 1.83, Al 1.86, Al 1.88, Al 1.99", "angles_at_X_from_M_degrees": [89, 109, 110], "distances_Å": {"M–X": 1.88}, "Bader_charges": {"M": 2.49, "X": -2.37}, "gap_at_Γ_eV": {"r²SCAN+rVV10": 3.76, "PBE0-D3(BJ)": 5.47}}, "products": {"distances_Å": {"M–X": 1.99, "M–Y": 1.98, "Y–H": 2.84, "X–H": 1.03}, "Bader_charges": {"M": 2.52, "X": -1.99, "Y": -1.54, "H": 0.37}, "Y's_neighbours_Å": "H 0.99, Al 1.77, Al 1.98", "other_bonds_changed": {"made": {"Al–O": 4, "Al–O(Y)": 1}, "parted": {"Al–O": 3}}, "gap_at_Γ_eV": {"r²SCAN+rVV10": 3.87, "PBE0-D3(BJ)": 5.58}}, "atoms_about_M_in_the_products_Å": "Al(M) 0.00 0.00 0.00; O 1.35 0.44 1.16; O -1.51 0.58 0.89; O 1.35 -0.91 -1.06; O 0.00 -1.63 1.10; O(Y) 0.08 1.89 -0.57; N(X) -1.05 -0.51 -1.61; H(H) -1.64 0.20 -2.06; H 0.10 2.17 -1.52; Al 1.29 -1.04 2.15; Al -2.87 0.45 -0.34; Al 0.25 -0.57 -3.00; O -2.58 -1.74 0.24; Al -0.03 3.15 0.67; Al -1.81 -2.35 -1.30; O 2.77 1.87 -0.70; O -0.26 -3.27 -1.17; O 1.40 2.90 1.79; O -2.76 1.91 -1.72; O -0.16 2.73 -3.09; N -4.15 -0.28 -1.58; O -2.53 -2.35 -2.93; Al -1.84 3.06 -2.78; O -0.75 -0.23 -4.54; Al -3.51 -0.90 -3.41; O -3.46 0.80 -4.00", "rates": {"25 °C": {"free_energy_of_reaction_eV": -0.69}, "400 °C": {"free_energy_of_reaction_eV": -0.03}, "900 °C": {"free_energy_of_reaction_eV": 0.82}}}}, {"cell": 2, "atoms_M_and_X": [5, 57], "chosen_for": "being typical", "outcome": "The path has one saddle. With the rest of the film held, the reacting atoms have no unstable vibration at the top, so their softest stands in for it, and any rate is rougher. The products' lowest form is 0.84 eV under the path's own end. M and X stay bonded in the products.", "over_the_free_gas_and_the_bare_film_eV": {"before the top": {"r²SCAN+rVV10": 0.34, "r²SCAN": 0.61, "rev-vdW-DF2": 0.49, "PBE0-D3(BJ)": 0.34}, "top": {"r²SCAN+rVV10": 1.52, "r²SCAN": 1.76, "rev-vdW-DF2": 1.83, "PBE0-D3(BJ)": 1.49}, "products": {"r²SCAN+rVV10": 0.63, "r²SCAN": 0.88, "rev-vdW-DF2": 0.92, "PBE0-D3(BJ)": 0.63}}, "barrier_eV": {"r²SCAN+rVV10": 1.17, "r²SCAN": 1.15, "rev-vdW-DF2": 1.34, "PBE0-D3(BJ)": 1.15}, "r²SCAN+rVV10": {"zero-point_energies_to_add_eV": {"before the top": 0.13, "top": 0.13, "products": 0.14}, "bare_film": {"M's_neighbours_Å": "O 1.76, N 1.78, O 1.83, N 1.83", "X's_neighbours_Å": "Al 1.78, Al 1.82, Al 1.84, Al 1.95", "angles_at_X_from_M_degrees": [94, 110, 116], "distances_Å": {"M–X": 1.78}, "Bader_charges": {"M": 2.43, "X": -2.39}, "gap_at_Γ_eV": {"r²SCAN+rVV10": 3.76, "PBE0-D3(BJ)": 5.47}}, "before the top": {"distances_Å": {"M–X": 1.81, "M–Y": 2.17, "Y–H": 1.03, "X–H": 2.57}, "Bader_charges": {"M": 2.45, "X": -2.38, "Y": -1.47, "H": 0.65}, "Y's_neighbours_Å": "H 0.99, H 1.03, Al 1.92, Al 2.17", "other_bonds_changed": {"made": {"Al–O(Y)": 1}}, "gap_at_Γ_eV": {"r²SCAN+rVV10": 3.88, "PBE0-D3(BJ)": 5.59}}, "top": {"distances_Å": {"M–X": 1.86, "M–Y": 1.81, "Y–H": 2.16, "X–H": 1.03}, "Bader_charges": {"M": 2.47, "X": -2.02, "Y": -1.51, "H": 0.4}, "other_bonds_changed": {"made": {"Al–O(Y)": 1}, "parted": {"Al–N(X)": 1}}, "gap_at_Γ_eV": {"r²SCAN+rVV10": 3.78, "PBE0-D3(BJ)": 5.49}}, "products": {"distances_Å": {"M–X": 1.83, "M–Y": 1.88, "Y–H": 3.26, "X–H": 1.03}, "Bader_charges": {"M": 2.47, "X": -1.99, "Y": -1.52, "H": 0.38}, "Y's_neighbours_Å": "H 0.99, Al 1.77, Al 1.88", "other_bonds_changed": {"made": {"Al–O(Y)": 1}, "parted": {"Al–N(X)": 1}}, "gap_at_Γ_eV": {"r²SCAN+rVV10": 3.86, "PBE0-D3(BJ)": 5.56}}, "atoms_about_M_at_the_top_Å": "Al(M) 0.00 0.00 0.00; O -0.36 1.60 0.76; O(Y) -1.34 -0.55 1.08; O 1.38 0.97 -0.77; N(X) -1.04 -0.32 -1.51; N 0.74 -1.71 0.40; H(H) -1.49 -1.10 -1.00; H -2.27 -0.38 1.26; Al 2.31 -1.02 0.88; Al -0.77 -2.23 1.46; Al 1.18 2.02 1.51; O 2.06 0.49 1.85; Al 0.85 1.55 -2.38; Al -2.52 0.74 -1.50; Al -0.55 -1.46 -2.87; O -0.61 -3.00 -2.02; O 0.02 0.80 -3.79; O -3.80 -0.28 -0.81; O -2.54 -2.13 2.17; N -2.95 0.96 -3.27; Al -1.94 -1.64 3.81; O -2.03 -1.92 -3.77; O -3.34 -3.32 -1.59", "rates": {"25 °C": {"log10_prefactor_per_s": 12.8, "log10_rate_once_there_per_s": -7.1, "log10_rate_at_1_bar_per_s": -22.9, "its_range_over_the_methods": [-28.2, -22.5], "free_energy_of_reaction_eV": 1.23}, "400 °C": {"log10_prefactor_per_s": 13.0, "log10_rate_once_there_per_s": 4.2, "log10_rate_at_1_bar_per_s": -7.9, "its_range_over_the_methods": [-10.2, -7.7], "free_energy_of_reaction_eV": 1.9}, "900 °C": {"log10_prefactor_per_s": 13.2, "log10_rate_once_there_per_s": 8.1, "log10_rate_at_1_bar_per_s": -2.6, "its_range_over_the_methods": [-4.0, -2.5], "free_energy_of_reaction_eV": 2.75}}}, "doubts": ["Some of these results are doubtful; see the notes after them."], "notes_on_the_results": {"doubts": ["The path's own end is only 0.05 eV under its top, so the way on to the products' lowest form may pass higher."]}}, {"cell": 2, "atoms_M_and_X": [31, 52], "chosen_for": "being typical", "outcome": "Once put beside the bond, the molecule falls apart with no barrier. It was let go from a structure that the potential had relaxed with the molecule held together, which is no minimum, and which r²SCAN+rVV10 at 400 eV puts about 1.5 eV over the free gas. M and X stay bonded in the products.", "over_the_free_gas_and_the_bare_film_eV": {"products": {"r²SCAN+rVV10": 0.45, "r²SCAN": 0.71, "rev-vdW-DF2": 0.63, "PBE0-D3(BJ)": 0.48}}, "r²SCAN+rVV10": {"zero-point_energies_to_add_eV": {"products": 0.16}, "bare_film": {"M's_neighbours_Å": "O 1.76, O 1.76, N 1.89, N 1.91", "X's_neighbours_Å": "Al 1.89, Al 1.91, Al 1.96, Al 1.99", "angles_at_X_from_M_degrees": [95, 105, 127], "distances_Å": {"M–X": 1.89}, "Bader_charges": {"M": 2.44, "X": -2.39}, "gap_at_Γ_eV": {"r²SCAN+rVV10": 3.76, "PBE0-D3(BJ)": 5.47}}, "products": {"distances_Å": {"M–X": 1.95, "M–Y": 1.96, "Y–H": 1.91, "X–H": 1.02}, "Bader_charges": {"M": 2.47, "X": -2.0, "Y": -1.51, "H": 0.39}, "Y's_neighbours_Å": "H 0.97, Al 1.81, Al 1.96, Al 2.45", "other_bonds_changed": {"made": {"Al–O": 2, "Al–O(Y)": 1}, "parted": {"Al–N(X)": 1}}, "gap_at_Γ_eV": {"r²SCAN+rVV10": 3.74, "PBE0-D3(BJ)": 5.45}}, "atoms_about_M_in_the_products_Å": "Al(M) 0.00 0.00 0.00; O -1.24 -0.86 0.96; O 1.03 -1.35 -0.64; N(X) 0.21 1.94 0.11; O(Y) 1.46 0.23 1.28; N -1.42 0.21 -1.36; H(H) 0.96 2.01 0.80; H 2.34 0.44 0.91; Al -2.60 -0.24 0.06; Al 1.25 2.06 -1.38; O 2.12 0.52 -1.87; Al 2.06 -2.04 0.58; Al 1.43 -1.09 -2.39; O 0.87 -2.21 1.89; O -0.52 0.23 3.07; Al 1.13 0.86 2.94; Al -1.81 1.97 -1.89; Al -0.56 3.58 0.83; N 0.12 2.68 -2.67; O 3.63 -1.14 0.84; O -1.56 3.70 -0.83; O 1.14 2.60 3.31; N 2.41 -0.27 3.63; O 3.33 2.50 1.58; O 1.30 4.15 1.09; Al 2.33 3.65 2.58", "rates": {"25 °C": {"free_energy_of_reaction_eV": 1.08}, "400 °C": {"free_energy_of_reaction_eV": 1.75}, "900 °C": {"free_energy_of_reaction_eV": 2.6}}}}, {"cell": 3, "atoms_M_and_X": [10, 59], "chosen_for": "being typical", "outcome": "The path has one saddle. The barrier counts from another minimum of the molecule's, which lies 0.67 eV under the path's start. The molecule rests on another atom than M, and the barrier includes its move from there, where it may split more easily. The products' lowest form is 0.48 eV under the path's own end. M and X stay bonded in the products.", "over_the_free_gas_and_the_bare_film_eV": {"before the top": {"r²SCAN+rVV10": 0.3, "r²SCAN": 0.55, "rev-vdW-DF2": 0.5, "PBE0-D3(BJ)": 0.32}, "top": {"r²SCAN+rVV10": 1.8, "r²SCAN": 2.05, "rev-vdW-DF2": 1.96, "PBE0-D3(BJ)": 1.83}, "products": {"r²SCAN+rVV10": 0.0, "r²SCAN": 0.25, "rev-vdW-DF2": 0.17, "PBE0-D3(BJ)": 0.02}}, "barrier_eV": {"r²SCAN+rVV10": 1.5, "r²SCAN": 1.5, "rev-vdW-DF2": 1.46, "PBE0-D3(BJ)": 1.51}, "r²SCAN+rVV10": {"zero-point_energies_to_add_eV": {"before the top": 0.13, "top": 0.01, "products": 0.18}, "top's_imaginary_wavenumber_with_the_rest_of_the_film_held_per_cm": 885, "bare_film": {"M's_neighbours_Å": "O 1.77, O 1.80, N 1.82, N 1.98", "X's_neighbours_Å": "Al 1.82, Al 1.90, Al 1.92, Al 1.93", "angles_at_X_from_M_degrees": [106, 115, 127], "distances_Å": {"M–X": 1.82}, "Bader_charges": {"M": 2.43, "X": -2.39}, "gap_at_Γ_eV": {"r²SCAN+rVV10": 3.9, "PBE0-D3(BJ)": 5.61}}, "before the top": {"distances_Å": {"M–X": 1.8, "M–Y": 3.39, "Y–H": 1.02, "X–H": 3.28}, "Bader_charges": {"M": 2.43, "X": -2.39, "Y": -1.46, "H": 0.66}, "Y's_neighbours_Å": "H 1.02, H 1.03, Al 1.80", "other_bonds_changed": {"made": {"Al–O(Y)": 1, "Al–O": 1}, "parted": {"Al–O": 1, "Al–N": 1}}, "gap_at_Γ_eV": {"r²SCAN+rVV10": 3.42, "PBE0-D3(BJ)": 5.09}}, "top": {"distances_Å": {"M–X": 1.86, "M–Y": 2.47, "Y–H": 1.17, "X–H": 1.33}, "Bader_charges": {"M": 2.44, "X": -2.26, "Y": -1.46, "H": 0.55}, "other_bonds_changed": {"made": {"Al–O(Y)": 1}}, "gap_at_Γ_eV": {"r²SCAN+rVV10": 3.98, "PBE0-D3(BJ)": 5.69}}, "products": {"distances_Å": {"M–X": 1.83, "M–Y": 1.9, "Y–H": 3.26, "X–H": 1.02}, "Bader_charges": {"M": 2.46, "X": -2.04, "Y": -1.52, "H": 0.42}, "Y's_neighbours_Å": "H 1.00, Al 1.75, Al 1.90", "other_bonds_changed": {"made": {"Al–O(Y)": 1, "Al–O": 1}, "parted": {"Al–N(X)": 1}}, "gap_at_Γ_eV": {"r²SCAN+rVV10": 3.89, "PBE0-D3(BJ)": 5.59}}, "atoms_about_M_at_the_top_Å": "Al(M) 0.00 0.00 0.00; O 1.63 0.74 -0.08; O 0.24 -0.50 -1.73; N(X) -1.56 0.95 0.32; N 0.57 -1.42 1.20; H(H) -1.85 0.06 -0.62; O(Y) -2.10 -1.07 -0.73; Al 2.00 -0.98 -1.23; Al -0.89 -1.32 2.48; Al -1.32 1.83 1.98; O -0.97 0.46 2.97; H -2.45 -1.41 -1.60; Al -0.92 -0.86 -3.05; Al -3.22 -0.52 0.58; Al -2.55 2.23 -0.68; O -0.78 -3.34 -0.72; N -2.47 -2.00 1.64; O -2.50 1.40 -2.22; Al -1.75 -3.55 0.76; O -2.68 -1.25 -3.02; O -2.91 2.44 2.21; O -4.20 2.12 -0.08; N -4.75 -0.27 -0.86; Al -4.05 -0.06 -2.65", "rates": {"25 °C": {"log10_prefactor_per_s": 14.7, "log10_rate_once_there_per_s": -10.7, "log10_rate_at_1_bar_per_s": -25.7, "its_range_over_the_methods": [-30.0, -25.7], "free_energy_of_reaction_eV": 0.65}, "400 °C": {"log10_prefactor_per_s": 13.9, "log10_rate_once_there_per_s": 2.7, "log10_rate_at_1_bar_per_s": -9.1, "its_range_over_the_methods": [-11.0, -9.1], "free_energy_of_reaction_eV": 1.33}, "900 °C": {"log10_prefactor_per_s": 13.8, "log10_rate_once_there_per_s": 7.3, "log10_rate_at_1_bar_per_s": -3.3, "its_range_over_the_methods": [-4.4, -3.3], "free_energy_of_reaction_eV": 2.23}}}}, {"cell": 3, "atoms_M_and_X": [16, 53], "chosen_for": "a low top", "outcome": "The path has one saddle. The barrier counts from another minimum of the molecule's, which lies 0.05 eV under the path's start. The molecule rests on another atom than M, and the barrier includes its move from there, where it may split more easily. With the rest of the film held, the reacting atoms have no unstable vibration at the top, so their softest stands in for it, and any rate is rougher. M and X stay bonded in the products.", "over_the_free_gas_and_the_bare_film_eV": {"before the top": {"r²SCAN+rVV10": -0.2, "r²SCAN": 0.08, "rev-vdW-DF2": -0.12, "PBE0-D3(BJ)": -0.14}, "top": {"r²SCAN+rVV10": 0.29, "r²SCAN": 0.56, "rev-vdW-DF2": 0.45, "PBE0-D3(BJ)": 0.35}, "products": {"r²SCAN+rVV10": 0.18, "r²SCAN": 0.44, "rev-vdW-DF2": 0.41, "PBE0-D3(BJ)": 0.21}}, "barrier_eV": {"r²SCAN+rVV10": 0.49, "r²SCAN": 0.47, "rev-vdW-DF2": 0.57, "PBE0-D3(BJ)": 0.49}, "r²SCAN+rVV10": {"zero-point_energies_to_add_eV": {"before the top": 0.12, "top": 0.03, "products": 0.13}, "bare_film": {"M's_neighbours_Å": "O 1.77, O 1.80, O 1.81, N 1.87", "X's_neighbours_Å": "Al 1.84, Al 1.87, Al 1.88, Al 2.01", "angles_at_X_from_M_degrees": [87, 116, 129], "distances_Å": {"M–X": 1.87}, "Bader_charges": {"M": 2.46, "X": -2.35}, "gap_at_Γ_eV": {"r²SCAN+rVV10": 3.9, "PBE0-D3(BJ)": 5.61}}, "before the top": {"distances_Å": {"M–X": 1.89, "M–Y": 2.64, "Y–H": 1.04, "X–H": 3.61}, "Bader_charges": {"M": 2.46, "X": -2.35, "Y": -1.35, "H": 0.66}, "Y's_neighbours_Å": "H 0.97, H 1.04, Al 2.00", "other_bonds_changed": {"made": {"Al–O(Y)": 1, "Al–O": 1}}, "gap_at_Γ_eV": {"r²SCAN+rVV10": 3.85, "PBE0-D3(BJ)": 5.54}}, "top": {"distances_Å": {"M–X": 1.94, "M–Y": 2.64, "Y–H": 1.4, "X–H": 1.15}, "Bader_charges": {"M": 2.47, "X": -2.19, "Y": -1.42, "H": 0.5}, "other_bonds_changed": {"made": {"Al–O(Y)": 1, "Al–O": 1}}, "gap_at_Γ_eV": {"r²SCAN+rVV10": 3.88, "PBE0-D3(BJ)": 5.58}}, "products": {"distances_Å": {"M–X": 1.94, "M–Y": 2.23, "Y–H": 2.04, "X–H": 1.03}, "Bader_charges": {"M": 2.48, "X": -2.0, "Y": -1.48, "H": 0.38}, "Y's_neighbours_Å": "H 0.98, Al 1.87, Al 2.23", "other_bonds_changed": {"made": {"Al–O(Y)": 1, "Al–O": 1}}, "gap_at_Γ_eV": {"r²SCAN+rVV10": 3.87, "PBE0-D3(BJ)": 5.58}}, "atoms_about_M_at_the_top_Å": "Al(M) 0.00 0.00 0.00; O -1.05 0.09 1.39; O 0.07 -1.73 -0.41; O 1.56 0.74 0.55; N(X) -0.05 1.46 -1.27; H(H) 0.75 0.76 -1.70; Al 1.28 2.28 -0.21; O(Y) 1.79 -0.14 -1.94; H 2.49 -0.31 -1.27; Al -0.44 -0.99 2.65; N 1.26 -1.57 2.11; Al 2.57 -0.36 1.47; N -2.84 1.16 -0.38; Al -1.77 2.41 -1.36; O 3.52 -1.10 0.19; O 0.31 0.03 -3.85; Al 0.33 1.80 -3.48; Al 1.95 -0.92 -3.60; N 1.36 -2.68 -3.11; O -1.04 2.93 -3.15; O 1.73 2.88 -3.35; O 3.76 -0.63 -3.44", "rates": {"25 °C": {"log10_prefactor_per_s": 14.2, "log10_rate_once_there_per_s": 6.0, "log10_rate_at_1_bar_per_s": -0.4, "its_range_over_the_methods": [-4.9, -0.4], "free_energy_of_reaction_eV": 0.77}, "400 °C": {"log10_prefactor_per_s": 13.6, "log10_rate_once_there_per_s": 9.9, "log10_rate_at_1_bar_per_s": 2.2, "its_range_over_the_methods": [0.2, 2.2], "free_energy_of_reaction_eV": 1.42}, "900 °C": {"log10_prefactor_per_s": 13.4, "log10_rate_once_there_per_s": 11.3, "log10_rate_at_1_bar_per_s": 3.3, "its_range_over_the_methods": [2.1, 3.3], "free_energy_of_reaction_eV": 2.25}}}}], "run_times": ["r²SCAN+rVV10 relaxation of the film alone, in VASP, 3 runs (112 atoms): 139 to 190 s each on 16 vCPUs (AMD EPYC).", "a search for the reaction's paths with the learned potential PET-MAD and D3(BJ), 3 runs (115 atoms): 6,167 to 8,510 s each on 8 vCPUs (AMD EPYC, Intel Xeon).", "r²SCAN+rVV10 search for the saddle and its two sides, in VASP, with the learned potential PET-MAD choosing the steps, 5 runs (115 atoms): 468 to 1,947 s each on 16 vCPUs (AMD EPYC, Intel Xeon).", "r²SCAN+rVV10 relaxation of the products, in VASP, with the learned potential PET-MAD choosing the steps, 6 runs (115 atoms): 125 to 266 s each on 16 vCPUs (AMD EPYC, Intel Xeon).", "single points in r²SCAN+rVV10, then rev-vdW-DF2, then r²SCAN, then PBE0-D3(BJ), in VASP, 18 runs (3 to 115 atoms): 158 to 1,622 s each on 16 vCPUs (AMD EPYC, Intel Xeon).", "r²SCAN+rVV10 vibrations of the reacting atoms, by finite differences, in VASP, 20 runs (112 to 115 atoms): 355 to 1,496 s each on 16 vCPUs (AMD EPYC, Intel Xeon).", "r²SCAN+rVV10 single points with no spin, opposed spins and as a triplet, in VASP, 10 runs (115 atoms): 299 to 731 s each on 16 vCPUs (AMD EPYC, Intel Xeon).", "r²SCAN+rVV10 relaxation of the film once the gas is taken out, in VASP, with the learned potential PET-MAD choosing the steps, 6 runs (112 atoms): 339 to 669 s each on 16 vCPUs (AMD EPYC, Intel Xeon).", "r²SCAN+rVV10 relaxation and vibrations of the free gas, in VASP (3 atoms): 507 s on 16 vCPUs (Intel Xeon)."]}